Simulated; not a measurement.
{"title": "The residual resistivity of Al (fcc) with Co on sites of Al, 12.0 for each 100 of all its sites", "composition, at.%": {"Al": 88.0, "Co": 12.0}, "the perfect crystal": "Al (fcc), Fm-3m (225)", "series": ["The residual resistivity of Al (fcc) with Co on sites of Al", "The residual resistivity of Al (fcc) with defects, about 12 for each 100 of all the crystal's sites", "The residual resistivity of metals with Co on sites of the host, about 12 for each 100 of all the crystal's sites"], "method": "The Kubo–Greenwood formula, summed by our own script on the levels and velocities of plane-wave PAW DFT in VASP 6.6.1, in PBEsol, r²SCAN and LDA, all on structures that PBEsol relaxed at 400 eV on 2×2×2 k-points. Each method has one self-consistent run on each cell, on 8 other inequivalent k-points, at 400 eV, with a Gaussian smearing of 0.1 eV and the PBE PAW datasets Al and Co. The moments are collinear and began parallel, but were free to turn over, and no other magnetic order was tried. Each spin's resistivity is fitted alone, and the two are combined in parallel, as if no spin flipped. PBEsol comes first, since r²SCAN tends to overestimate metals' moments. Since weak moments are easily lost, each run's charge first settled without spin, and moments of 0.8 μB on each Co then had 20 steps of plain mixing, before Pulay's. The atoms' relaxation lacked that care, and may have had smaller moments or none. The perfect crystal was run without spin. A periodic cell conducts perfectly by itself, so each one's conductivity, as a mean over directions, was summed with an added scattering rate η of 0.1 to 0.5 eV (a Lorentzian's half width), and fitted to 1/(ρ + aη) + cη. The result is the cells' mean ρ, and the extrapolation is our own. The atoms are at rest, so it leaves out phonons, as well as grain boundaries, surfaces, spin–orbit coupling and localisation beyond the cell.", "structures found by": "Three supercells of different shapes each had 208 Al sites. In each, 25 random Al atoms were replaced by Co. Each cell was shaken and relaxed on the learned potential PET-MAD, and PBEsol then relaxed its atoms and its cell. The disorder is frozen in, and wasn't annealed. We didn't calculate whether the crystal would hold so much, or would hold it in this form, so a real film may instead have other defects, clusters or a second phase.", "our tests": "We compared about 680 of our results with about 3 defects for each 100 sites, in PBEsol, with the dilute limit by another method and program, which they needn't match exactly. In hosts with ample carriers, about 530 defects with no spin gave a median of 0.99 times that limit, with four fifths between 0.78 and 1.22 times, and all between 0.3 and 2.5. Another 70 weak scatterers, whose limit is under 5 µΩ·cm, gave 0.8 to 2.3 times, and 34 that were run with spin 0.2 to 1.9. In semimetals and other hosts with few carriers, 46 gave 0.1 to 3.3 times. That leaves out the cases that we call unresolved and ten whose guests lay in another place, and no larger amount was compared. The functionals share these errors, so their spread is no bound on them.", "lab check": "This method narrowly passed its lab check on crystals. r²SCAN (or PBEsol, for three with moments) was off by a factor of 1.32 on average, where our limit for passing is 1.35, against the measured residual resistivities of 21 crystals with 2 to 26% of vacancies or solutes. It gave 0.6 to 1.3 times the measured value, but 3.5 times for one nitride whose perfect crystal is unstable. It put in the right order all ten pairs that differ only in amount, and whose measured values differ by over 20%. None had interstitials or exchanged atoms, and none was of NiAl, TiN, Ru, Mo, Rh or Ir.", "doubts": ["Its moments began parallel, and its electrons' spins never flip. Unaligned moments or spin–orbit coupling could raise the value. r²SCAN tends to overestimate metals' moments."], "results": {"PBEsol": {"the residual resistivity, in µΩ·cm": 42.0, "the same from each cell alone, µΩ·cm": [41.0, 44.5, 40.5], "the same from η of 0.2 to 0.6 eV, µΩ·cm": 43.6, "the same for each spin alone, along the starting moments and against them, as a mean over the cells with spin, µΩ·cm": [84, 84], "the same for the perfect crystal, which should give zero, µΩ·cm": 0.1, "states at the Fermi level, per eV and atom": 0.42, "the perfect crystal's states there": 0.43, "mean and largest size of an atom's moment, μB": [0.0, 0.0], "each cell's net moment and the sum of its atoms' moments' sizes, μB": [[0.0, 0.0], [0.0, 0.0], [0.0, 0.0]]}, "r²SCAN": {"the residual resistivity, in µΩ·cm": 44.5, "the same from each cell alone, µΩ·cm": [41.8, 48.6, 43.2], "the same from η of 0.2 to 0.6 eV, µΩ·cm": 46.2, "the same for each spin alone, along the starting moments and against them, as a mean over the cells with spin, µΩ·cm": [77, 110], "the same for the perfect crystal, which should give zero, µΩ·cm": 0.0, "states at the Fermi level, per eV and atom": 0.4, "the perfect crystal's states there": 0.41, "mean and largest size of an atom's moment, μB": [0.03, 0.78], "each cell's net moment and the sum of its atoms' moments' sizes, μB": [[7.0, 7.0], [2.3, 3.3], [5.4, 6.0]]}, "LDA": {"the residual resistivity, in µΩ·cm": 40.9, "the same from each cell alone, µΩ·cm": [39.9, 43.3, 39.5], "the same from η of 0.2 to 0.6 eV, µΩ·cm": 42.5, "the same for each spin alone, along the starting moments and against them, as a mean over the cells with spin, µΩ·cm": [82, 82], "the same for the perfect crystal, which should give zero, µΩ·cm": 0.1, "states at the Fermi level, per eV and atom": 0.42, "the perfect crystal's states there": 0.42, "mean and largest size of an atom's moment, μB": [0.0, 0.0], "each cell's net moment and the sum of its atoms' moments' sizes, μB": [[0.0, 0.0], [0.0, 0.0], [0.0, 0.0]]}}, "the methods' range, as % of their mean": 8, "the resistivity over the number of defects for each 100 of all the sites, µΩ·cm": {"PBEsol": 3.5, "r²SCAN": 3.7, "LDA": 3.4}, "each element's rough share of the states at the Fermi level within the atoms' spheres, in PBEsol, %": {"Al": 37, "Co": 63}, "the relaxed cells, in PBEsol": {"density, g/cm³": 3.43, "the perfect crystal's density, g/cm³": 2.76, "swelling over the perfect crystal with as many sites, % by volume (unsure by 0.5 points or more)": -8.0, "the largest principal strain of any cell against the perfect crystal, at equal volumes, % (unsure by up to 2 points)": 0.7, "rms move of the atoms from their sites, Å": 0.18, "shortest and typical distance from an atom of the first element to the nearest of the second, Å": {"Co–Co": [2.79, 3.07], "Co–Al": [2.41, 2.54], "Al–Al": [2.52, 2.67]}}, "the first cell": {"vectors, Å": [[3.889, -9.853, 9.807], [3.878, -7.828, -11.709], [13.59, 5.894, -0.01]], "atoms, Å": [["Al", 17.46, -3.9, -9.76], ["Al", 17.69, -5.79, -7.73], ["Al", 17.61, -7.75, -5.78], ["Al", 11.73, -4.06, 7.69], ["Al", 17.55, -9.92, -3.78], ["Al", 19.41, -7.91, -3.8], ["Al", 17.32, -11.98, -1.88], ["Al", 11.72, -6.02, -9.9], ["Al", 13.13, -3.8, -9.75], ["Al", 15.43, -2.1, -9.89], ["Al", 9.62, -9.81, -7.74], ["Al", 11.64, -7.9, -7.8], ["Al", 13.48, -5.73, -7.84], ["Al", 15.56, -3.85, -7.78], ["Al", 9.64, -11.76, -5.79], ["Al", 11.63, -9.82, -5.75], ["Al", 13.59, -7.76, -5.8], ["Al", 15.56, -5.78, -5.9], ["Al", 17.93, -3.91, -5.91], ["Al", 9.67, -13.84, -3.82], ["Al", 11.68, -11.91, -3.75], ["Al", 13.66, -9.86, -3.83], ["Al", 15.59, -7.74, -3.85], ["Al", 17.55, -5.86, -3.84], ["Al", 9.79, -15.69, -1.68], ["Al", 11.66, -13.88, -1.53], ["Al", 13.79, -11.97, -1.89], ["Al", 15.56, -9.89, -1.9], ["Al", 17.48, -7.88, -1.92], ["Al", 17.51, -9.92, -0.02], ["Al", 19.36, -7.95, -0.03], ["Al", 5.86, -7.91, -9.8], ["Al", 10.23, -3.82, -9.76], ["Al", 7.59, -7.84, -7.8], ["Al", 9.71, -5.86, -7.98], ["Al", 13.37, -2.0, -7.85], ["Al", 15.56, 0.0, -7.69], ["Al", 7.32, -9.77, -5.96], ["Al", 9.59, -7.82, -5.86], ["Al", 11.57, -5.81, -5.88], ["Al", 13.49, -3.86, -5.87], ["Al", 15.61, -2.0, -5.84], ["Al", 7.7, -11.79, -3.84], ["Al", 9.48, -9.81, -3.87], ["Al", 11.62, -7.83, -3.84], ["Al", 13.62, -5.81, -3.83], ["Al", 15.63, -3.92, -3.89], ["Al", 7.75, -13.88, -1.84], ["Al", 9.64, -11.84, -1.87], ["Al", 11.66, -9.86, -1.93], ["Al", 13.67, -7.79, -1.94], ["Al", 17.45, -3.91, -1.91], ["Al", 7.64, -15.78, 0.04], ["Al", 11.62, -11.74, 0.03], ["Al", 13.66, -9.88, -0.02], ["Al", 15.53, -7.81, 0.0], ["Al", 17.42, -5.93, -0.03], ["Al", 13.71, -11.87, 1.92], ["Al", 15.46, -9.82, 2.02], ["Al", 17.51, -7.92, 2.06], ["Al", 4.1, -7.87, -7.73], ["Al", 5.87, -5.79, -8.06], ["Al", 7.75, -4.02, -8.18], ["Al", 7.57, -5.91, -5.8], ["Al", 9.6, -3.99, -5.95], ["Al", 11.45, -1.96, -5.8], ["Al", 13.6, -0.04, -5.86], ["Al", 5.9, -9.9, -3.71], ["Al", 7.53, -7.8, -3.95], ["Al", 9.6, -5.81, -3.85], ["Al", 11.54, -3.85, -3.77], ["Al", 13.54, -1.92, -3.85], ["Al", 15.64, 0.08, -4.04], ["Al", 5.91, -11.76, -1.81], ["Al", 9.55, -7.92, -2.0], ["Al", 11.55, -5.82, -1.94], ["Al", 13.67, -3.9, -1.93], ["Al", 15.7, -1.86, -1.99], ["Al", 7.79, -11.88, 0.05], ["Al", 9.6, -9.82, -0.04], ["Al", 11.62, -7.84, -0.04], ["Al", 13.64, -5.84, -0.05], ["Al", 15.6, -3.88, -0.05], ["Al", 7.78, -13.82, 2.03], ["Al", 9.72, -11.87, 1.97], ["Al", 11.73, -9.84, 2.03], ["Al", 13.55, -7.87, 2.07], ["Al", 15.52, -5.92, 2.06], ["Al", 17.49, -3.94, 1.88], ["Al", 15.42, -7.92, 4.0], ["Al", 17.51, -5.95, 4.0], ["Al", 4.17, -5.85, -5.83], ["Al", 5.99, -3.85, -5.79], ["Al", 7.87, -1.9, -5.87], ["Al", 4.19, -7.78, -4.04], ["Al", 7.64, -3.88, -3.58], ["Al", 9.54, -2.01, -3.72], ["Al", 11.45, -0.04, -3.89], ["Al", 13.6, 1.9, -3.97], ["Al", 5.82, -7.91, -1.86], ["Al", 7.57, -5.83, -1.97], ["Al", 11.23, -1.9, -1.8], ["Al", 13.57, 0.02, -1.93], ["Al", 5.85, -9.81, -0.01], ["Al", 7.77, -7.88, -0.03], ["Al", 9.6, -5.84, -0.12], ["Al", 11.47, -3.86, -0.1], ["Al", 13.56, -1.94, -0.08], ["Al", 15.68, -0.04, -0.04], ["Al", 5.84, -11.88, 2.07], ["Al", 7.76, -9.85, 2.08], ["Al", 9.75, -7.89, 1.99], ["Al", 11.61, -5.87, 1.98], ["Al", 13.58, -3.92, 1.92], ["Al", 15.61, -1.99, 1.89], ["Al", 7.77, -11.91, 4.03], ["Al", 9.76, -9.81, 4.08], ["Al", 11.67, -7.9, 4.14], ["Al", 13.52, -5.81, 4.16], ["Al", 15.55, -3.98, 3.98], ["Al", 13.59, -7.88, 5.92], ["Al", 15.57, -5.79, 5.87], ["Al", 4.1, -4.01, -3.85], ["Al", 5.92, -1.96, -3.75], ["Al", 7.9, 0.0, -3.81], ["Al", 4.12, -5.85, -2.0], ["Al", 11.58, 2.06, -1.98], ["Al", 13.53, 4.01, -2.0], ["Al", 5.84, -5.82, 0.02], ["Al", 7.97, -3.6, -0.45], ["Al", 11.41, 0.02, -0.08], ["Al", 13.47, 2.08, -0.04], ["Al", 5.75, -7.87, 1.91], ["Al", 7.8, -5.91, 1.98], ["Al", 9.69, -3.9, 1.94], ["Al", 11.65, -1.98, 1.94], ["Al", 13.56, 0.05, 1.89], ["Al", 5.77, -9.84, 4.03], ["Al", 7.8, -7.88, 4.04], ["Al", 9.83, -6.03, 4.18], ["Al", 11.7, -3.99, 4.15], ["Al", 13.63, -2.05, 4.0], ["Al", 15.52, -0.09, 3.94], ["Al", 5.8, -11.87, 5.87], ["Al", 7.85, -9.81, 5.94], ["Al", 15.52, -2.22, 5.93], ["Al", 11.7, -7.78, 7.73], ["Al", 13.57, -5.8, 7.68], ["Al", 15.5, -4.0, 7.96], ["Al", 1.93, -3.95, -1.96], ["Al", 3.9, -1.99, -2.02], ["Al", 5.92, 0.12, -1.99], ["Al", 3.95, -3.87, -0.07], ["Al", 5.91, -1.97, -0.22], ["Al", 8.13, -0.2, -0.31], ["Al", 9.67, 2.22, -0.13], ["Al", 3.9, -5.91, 1.95], ["Al", 5.86, -3.9, 1.97], ["Al", 7.81, -1.98, 1.86], ["Al", 9.73, -0.06, 1.96], ["Al", 11.5, 2.18, 1.84], ["Al", 3.83, -7.97, 4.02], ["Al", 5.77, -5.92, 3.97], ["Al", 7.81, -3.98, 3.95], ["Al", 9.78, -2.0, 4.03], ["Al", 11.7, 0.06, 3.91], ["Al", 5.7, -7.96, 5.93], ["Al", 7.77, -5.98, 5.93], ["Al", 9.73, -3.98, 5.93], ["Al", 11.79, -1.95, 5.95], ["Al", 5.77, -9.83, 7.81], ["Al", 7.84, -7.85, 7.84], ["Al", 9.85, -6.01, 7.72], ["Al", 1.98, -1.94, -0.1], ["Al", 3.94, 0.04, -0.02], ["Al", 5.91, 2.04, 0.05], ["Al", 1.92, -3.9, 1.9], ["Al", 3.85, -2.03, 1.99], ["Al", 5.79, -0.05, 1.91], ["Al", 3.64, -3.89, 4.03], ["Al", 3.75, -5.87, 5.92], ["Al", 3.79, -7.98, 7.9], ["Al", 17.39, -1.95, -11.68], ["Co", 15.51, -13.82, -2.07], ["Co", 19.45, -9.85, -1.92], ["Co", 15.55, -11.58, 0.06], ["Co", 7.81, -6.11, -9.74], ["Co", 5.81, -9.79, -8.01], ["Co", 11.59, -3.93, -7.65], ["Co", 5.84, -11.83, -5.65], ["Co", 15.49, -5.78, -1.96], ["Co", 9.61, -13.66, 0.04], ["Co", 5.86, -7.75, -5.92], ["Co", 7.75, -9.84, -1.92], ["Co", 13.54, -9.89, 3.86], ["Co", 5.89, -5.87, -3.86], ["Co", 9.74, -4.04, -2.05], ["Co", 17.47, -4.04, 5.9], ["Co", 5.83, -13.76, 3.95], ["Co", 5.75, -3.91, -1.82], ["Co", 7.68, -1.79, -2.11], ["Co", 9.79, 0.27, -2.05], ["Co", 3.98, -7.8, -0.1], ["Co", 9.8, -1.97, 0.28], ["Co", 9.7, -7.95, 5.9], ["Co", 11.7, -5.93, 5.89], ["Co", 13.61, -3.86, 5.96], ["Co", 11.64, 3.95, -0.15]]}, "run_times": ["relaxations with the learned potential PET-MAD, and not DFT, 4 runs (208 atoms): 49 to 91 s each on 4 vCPUs (AMD EPYC).", "PBEsol test for moments, in VASP, 3 runs (208 atoms): 931 to 1,671 s each on 32 vCPUs (AMD EPYC, Intel Xeon).", "PBEsol relaxation, in VASP, 5 runs (208 atoms): 243 to 4,364 s each on 32 vCPUs (AMD EPYC).", "r²SCAN single point with optical matrix elements, in VASP, 6 runs (208 atoms): 614 to 12,214 s each on 32 vCPUs (AMD EPYC).", "PBEsol single point with optical matrix elements, in VASP, 6 runs (208 atoms): 307 to 3,539 s each on 32 vCPUs (AMD EPYC, Intel Xeon).", "LDA single point with optical matrix elements, in VASP, 6 runs (208 atoms): 200 to 3,724 s each on 32 vCPUs (AMD EPYC, Intel Xeon)."]}